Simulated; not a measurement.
{"formula": "Tl2Mn2O7", "space_group": "Fd-3m", "property": "band gap", "method": {"name": "HSE06, without phonons or spin–orbit coupling, but for the values that name the coupling", "program": "dft", "known_error": "In our tests on 44 magnetic insulators of 3d metals, HSE06 missed the measured gap, mostly an edge of absorption, by 0.7 eV on average, and was usually too wide."}, "notes": ["The least direct gap is taken within one spin.", "HSE06 can hold up moments and open a false gap in a compound that is really a metal, as many with one d electron or a mixed valence are.", "That is with the moments along c, and is only an estimate, since a magnet's band edges may be other states in the two methods.", "The remaining notes are on the crystal's structure and ground state.", "r²SCAN+U can choose the wrong magnetic order, or give one to a crystal that really has none."], "structure": {"origin_choice": 2, "cell": {"a": 9.92}, "sites": [["Tl", "16c", 0, 0, 0], ["Mn", "16d", 0.5, 0.5, 0.5], ["O", "8a", 0.125, 0.125, 0.125], ["O", "48f", 0.4247, 0.125, 0.125]], "relaxed_in": "r²SCAN+U (U = 1.7 eV on Mn)", "starting_structure": "a calculated one from the Materials Project"}, "values": {"band_gap_eV": 1.19, "gap_type": "between opposite spins", "valence_top_at": "Γ", "conduction_bottom_at": "Γ", "least_direct_gap_eV": 1.82, "least_direct_gap_at": "Γ", "band_gap_with_spin_orbit_eV": 1.18, "sizes_of_the_largest_moments_within_atomic_spheres_μB": {"Mn": 2.71}}, "measured": ["Measured: optical gap 1.6 eV (pyrochlore, 295 K, onset of optical conductivity, with absorption tail below, reflectance).", "Measured: optical gap 1.6 eV (pyrochlore, 295 K, approximate, from onset of optical conductivity, reflectivity Kramers-Kronig analysis).", "Measured: ordered moment 2.91 μB (for Mn, neutron diffraction).", "Measured: ordered moment 2.907 μB (for Mn, neutron powder diffraction)."], "ground_state": {"method": "r²SCAN+U", "program": "dft", "energy_above_hull_meV_per_atom": 0, "band_gap_eV": 0.22, "band_gap_with_spin_orbit_eV": 0.21, "magnetic_order": "ferromagnetic"}, "notes_on_the_results": {"notes": ["The valence top is in the majority spin, and the conduction bottom in the other.", "The gap with spin–orbit coupling is HSE06's, less the 0.01 eV that the coupling takes from the gap in r²SCAN+U on this structure.", "The remaining notes are on the crystal's structure and ground state.", "The gap depends on the magnetic order: on the k-points of the final runs in r²SCAN+U, an order with opposed spins at +12.3 meV per Mn has a gap about 0.7 eV wider than the given order's."]}, "run_times": {"this_property": ["HSE06 single point with band energies, 2 runs (22 atoms, 3×3×3 k-mesh, spin-polarised): 34 s (bands at 2 k-points) and 48 s (bands at 3 k-points) on 16 vCPUs (AMD EPYC)."]}}